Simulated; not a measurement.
{"material": "HfS₂ on ZrNCl", "family": "stacked monolayers of unlike semiconductors", "design": {"first": "ZrNCl", "second": "HfS2"}, "what": "The band offsets of one monolayer on another. The barrier for an electron is the second sheet's conduction edge less the first's, and for a hole the first's valence edge less the second's. Where a sheet's two faces are of different elements, the one named last faces the other sheet. A polar sheet's free structure may be given either way up. No sheet's stability was tested. Structures are Cartesian, in Å.", "method": "Each free sheet is relaxed in r²SCAN+rVV10 within its structure type, after a rough relaxation in PBEsol. Its band edges against the vacuum are HSE06's, with r²SCAN's shift by spin–orbit coupling. A slightly strained common cell, relaxed in r²SCAN+rVV10, adds the dipole that joining makes. It stands for a twisted or incommensurate stack, on which the spacing and binding depend. The sheets' mixing of states and screening of each other are left out, as are excitons, and an alloy is one ordered cell. All is in VASP, without spin polarisation.", "check_against_measurements": {"summary": "No barrier for electrons was scored against a measurement in this family. Five between dichalcogenides of Mo, W or Pt were missed by 0.07 eV on average (Baranowski 2017, Li 2021, Catanzaro 2023, Zhao 2024, Zhang 2025). The one that was found for another sheet, from MoS₂ into BN, is converted from two measurements for holes that disagree (Xing 2020, Huberich 2026), and the calculation is 1.3 eV under their mean. The barrier for holes failed its check, mostly through doubtful measurements that it missed by up to 2.8 eV, as from WSe₂ into SnS₂ (Zribi 2019). It was 0.4 to 0.5 eV too small into BN from three dichalcogenides (Ulstrup 2019, Sushko 2020, Magorrian 2022), and 0.4 too large from MoSe₂ into PbI₂ (Xiao 2020). From WS₂ into GaS it is 0.97 eV, against 0.58 for stoichiometric GaS and 0.92 for a sulphur-poor film (Lu 2021). The least change below is a guess from those misses. No binding energy was checked.", "properties": {"barrier for electrons": {"bar": "unchecked", "least_change_taken_as_resolved": "0.6 eV"}}, "failed": {"barrier for holes": "an error in a change of 1.12 eV, against a bar of 0.35 and 1.07 for predicting no change, mostly through three doubtful measurements among nine"}}, "caution": "Some of these results are doubtful; see the notes after them.", "first": {"name": "ZrNCl", "formula": "ZrNCl", "structure_type": "like β-ZrNCl", "edges_against_the_facing_vacuum_eV": {"r2SCAN": {"valence": -6.923, "conduction": -4.716}, "HSE06": {"valence": -7.365, "conduction": -4.481}, "HSE06_with_spin_orbit_shift": {"valence": -7.365, "conduction": -4.483}}, "edges_in_this_cell's_zone": ["Γ", "K"], "gap_eV": 2.881, "least_direct_gap_eV": 3.187, "vacuum_rise_from_far_to_facing_side_eV": -0.0, "before_relaxing": {"symbols": ["Cl", "Zr", "N", "N", "Zr", "Cl"], "cell": [[3.62, 0.0, 0.0], [-1.81, 3.135012, 0.0], [0.0, 0.0, 20.143708]], "positions": [[1.81, 1.045004, 7.0], [0.0, 0.0, 8.771854], [-0.0, 2.090008, 9.221854], [0.0, 0.0, 10.921854], [-0.0, 2.090008, 11.371854], [1.81, 1.045004, 13.143708]]}, "relaxed": {"symbols": ["Cl", "Zr", "N", "N", "Zr", "Cl"], "cell": [[3.605669, 0.0, 0.0], [-1.802835, 3.122601, 0.0], [0.0, 0.0, 20.232315]], "positions": [[1.802835, 1.040867, 7.0], [0.0, -0.0, 8.803427], [0.0, 2.081734, 9.259078], [0.0, -0.0, 10.973237], [0.0, 2.081734, 11.428889], [1.802835, 1.040867, 13.232315]]}}, "second": {"name": "HfS2", "formula": "HfS2", "structure_type": "octahedra, like CdI₂", "edges_against_the_facing_vacuum_eV": {"r2SCAN": {"valence": -6.692, "conduction": -5.065}, "HSE06": {"valence": -6.999, "conduction": -4.911}, "HSE06_with_spin_orbit_shift": {"valence": -6.925, "conduction": -4.918}}, "edges_in_this_cell's_zone": ["Γ", "M"], "gap_eV": 2.007, "least_direct_gap_eV": 2.883, "vacuum_rise_from_far_to_facing_side_eV": 0.0, "before_relaxing": {"symbols": ["S", "Hf", "S"], "cell": [[3.6465, 0.0, 0.0], [-1.82325, 3.157962, 0.0], [0.0, 0.0, 16.877623]], "positions": [[-0.0, 2.105308, 7.0], [0.0, 0.0, 8.438812], [1.82325, 1.052654, 9.877623]]}, "relaxed": {"symbols": ["S", "Hf", "S"], "cell": [[3.628752, 0.0, 0.0], [-1.814376, 3.142591, 0.0], [0.0, 0.0, 16.875097]], "positions": [[-0.0, 2.095061, 7.0], [-0.0, 0.0, 8.437548], [1.814376, 1.04753, 9.875097]]}}, "alignment": "type I, with both carriers lowest in HfS₂", "barriers_from_first_into_second_eV": {"electron": -0.367, "hole": -0.507}, "stack": {"principal_strains": [[0.0032, 0.0032], [-0.0032, -0.0032]], "spacing_A": 3.319, "rigid_binding_meV_per_A2": 12.96, "rise_of_second_sheet_by_the_dipole_eV": 0.067, "before_relaxing": {"symbols": ["Cl", "Zr", "N", "N", "Zr", "Cl", "Cl", "Zr", "N", "N", "Zr", "Cl", "Cl", "Zr", "N", "N", "Zr", "Cl", "Cl", "Zr", "N", "N", "Zr", "Cl", "Cl", "Zr", "N", "N", "Zr", "Cl", "Cl", "Zr", "N", "N", "Zr", "Cl", "Cl", "Zr", "N", "N", "Zr", "Cl", "S", "Hf", "S", "S", "Hf", "S", "S", "Hf", "S", "S", "Hf", "S", "S", "Hf", "S", "S", "Hf", "S", "S", "Hf", "S"], "cell": [[9.570288, 0.0, 0.0], [4.785144, 8.288112, 0.0], [0.0, 0.0, 26.446412]], "positions": [[7.519512, 5.130735, 7.0], [8.203105, 7.104096, 8.803427], [9.570288, 5.525408, 9.259078], [8.203105, 7.104096, 10.973237], [9.570288, 5.525408, 11.428889], [7.519512, 5.130735, 13.232315], [10.937472, 3.946719, 7.0], [11.621065, 5.92008, 8.803427], [3.41796, 4.341392, 9.259078], [11.621065, 5.92008, 10.973237], [3.41796, 4.341392, 11.428889], [10.937472, 3.946719, 13.232315], [4.785144, 2.762704, 7.0], [5.468736, 4.736064, 8.803427], [6.83592, 3.157376, 9.259078], [5.468736, 4.736064, 10.973237], [6.83592, 3.157376, 11.428889], [4.785144, 2.762704, 13.232315], [8.203104, 1.578688, 7.0], [8.886697, 3.552048, 8.803427], [10.25388, 1.97336, 9.259078], [8.886697, 3.552048, 10.973237], [10.25388, 1.97336, 11.428889], [8.203104, 1.578688, 13.232315], [2.050776, 0.394672, 7.0], [2.734368, 2.368032, 8.803427], [4.101552, 0.789344, 9.259078], [2.734368, 2.368032, 10.973237], [4.101552, 0.789344, 11.428889], [2.050776, 0.394672, 13.232315], [10.25388, 7.498767, 7.0], [6.152328, 1.184016, 8.803427], [12.304657, 7.89344, 9.259078], [6.152328, 1.184016, 10.973237], [12.304657, 7.89344, 11.428889], [10.25388, 7.498767, 13.232315], [4.101552, 6.314751, 7.0], [0.0, 0.0, 8.803427], [6.152328, 6.709424, 9.259078], [0.0, 0.0, 10.973237], [6.152328, 6.709424, 11.428889], [4.101552, 6.314751, 13.232315], [11.931065, 5.300736, 19.446412], [11.247473, 7.274096, 18.008864], [9.880288, 5.695408, 16.571315], [8.513105, 4.11672, 19.446412], [7.829513, 6.09008, 18.008864], [6.462328, 4.511392, 16.571315], [1.677184, 1.748688, 19.446412], [10.563881, 3.722048, 18.008864], [9.196696, 2.14336, 16.571315], [5.095144, 2.932704, 19.446412], [4.411552, 4.906064, 18.008864], [3.044368, 3.327376, 16.571315], [7.829512, 0.564672, 19.446412], [7.14592, 2.538032, 18.008864], [5.778736, 0.959344, 16.571315], [9.196697, 7.668768, 19.446412], [3.72796, 1.354016, 18.008864], [7.14592, 8.06344, 16.571315], [5.778737, 6.484752, 19.446412], [0.31, 0.17, 18.008864], [13.298249, 6.879424, 16.571315]]}, "relaxed": {"symbols": ["Cl", "Zr", "N", "N", "Zr", "Cl", "Cl", "Zr", "N", "N", "Zr", "Cl", "Cl", "Zr", "N", "N", "Zr", "Cl", "Cl", "Zr", "N", "N", "Zr", "Cl", "Cl", "Zr", "N", "N", "Zr", "Cl", "Cl", "Zr", "N", "N", "Zr", "Cl", "Cl", "Zr", "N", "N", "Zr", "Cl", "S", "Hf", "S", "S", "Hf", "S", "S", "Hf", "S", "S", "Hf", "S", "S", "Hf", "S", "S", "Hf", "S", "S", "Hf", "S"], "cell": [[9.570288, 0.0, 0.0], [4.785144, 8.288112, 0.0], [0.0, 0.0, 26.426029]], "positions": [[7.518959, 5.12974, 7.001876], [8.203141, 7.103946, 8.802354], [9.570162, 5.52534, 9.255219], [8.203964, 7.104964, 10.96878], [9.570129, 5.525296, 11.422266], [7.523956, 5.132861, 13.221357], [10.938447, 3.946696, 7.001875], [11.620952, 5.920096, 8.80244], [3.418488, 4.34127, 9.254036], [11.620852, 5.919143, 10.969108], [3.418557, 4.340186, 11.420484], [10.936546, 3.946955, 13.2262], [4.785081, 2.76261, 7.0], [5.468699, 4.735291, 8.801691], [6.83553, 3.15689, 9.254021], [5.469548, 4.734989, 10.968151], [6.834594, 3.157107, 11.420573], [4.786546, 2.763155, 13.225878], [8.204107, 1.578135, 7.000485], [8.886816, 3.551967, 8.802403], [10.253966, 1.97355, 9.255035], [8.885767, 3.55186, 10.969022], [10.253179, 1.973084, 11.420335], [8.198837, 1.574649, 13.219322], [2.049804, 0.393864, 7.000494], [2.734847, 2.368273, 8.801756], [4.101347, 0.78983, 9.254047], [2.734832, 2.368811, 10.968417], [4.102278, 0.790405, 11.420319], [2.04704, 0.40015, 13.211761], [10.253253, 7.499537, 7.001867], [6.151812, 1.184274, 8.801628], [12.304258, 7.893256, 9.255068], [6.151555, 1.183749, 10.968079], [12.304961, 7.892957, 11.420174], [10.25273, 7.498697, 13.225678], [4.101367, 6.315804, 7.000621], [-0.000106, 2.4e-05, 8.801646], [6.152537, 6.7092, 9.255088], [-0.000734, 1.3e-05, 10.967646], [6.152566, 6.709937, 11.419116], [4.105352, 6.310647, 13.21139], [11.931673, 5.299572, 19.425147], [11.246572, 7.2744, 17.981794], [9.880563, 5.694747, 16.5346], [8.513268, 4.117267, 19.423564], [7.829845, 6.089214, 17.981835], [6.459097, 4.509744, 16.538161], [1.678608, 1.749527, 19.425706], [10.564389, 3.722193, 17.9818], [9.200043, 2.144347, 16.540362], [5.095069, 2.932571, 19.426029], [4.411509, 4.905205, 17.981721], [3.044068, 3.327866, 16.535093], [7.828625, 0.566098, 19.426], [7.145351, 2.537481, 17.980561], [5.780565, 0.960089, 16.53352], [9.197452, 7.670721, 19.424252], [3.728722, 1.354818, 17.980794], [7.148371, 8.059514, 16.546203], [5.777434, 6.485661, 19.425195], [0.309903, 0.170726, 17.982466], [13.295327, 6.882383, 16.547474]]}}, "notes_on_the_results": {"warnings": ["One barrier is too near zero for this method to settle the type of alignment."]}, "run_times": ["r²SCAN+rVV10 relaxation of a free sheet in VASP, on 9×9 k-points, 2 runs (3 to 6 atoms): 265 to 599 s each on 16 vCPUs (AMD EPYC, Intel Xeon).", "r²SCAN and HSE06 bands of a free sheet in VASP, on 18×18 k-points, 2 runs (3 to 6 atoms): 206 to 616 s each on 16 vCPUs (AMD EPYC, Intel Xeon).", "r²SCAN bands of a free sheet with spin–orbit coupling in VASP, on 36×36 k-points, 2 runs (3 to 6 atoms): 454 to 525 s each on 16 vCPUs (AMD EPYC).", "r²SCAN+rVV10 search for the stack's spacing in VASP, on 3×3 k-points (63 atoms): 855 s on 16 vCPUs (AMD EPYC).", "r²SCAN+rVV10 relaxation of the stack in VASP, on 3×3 k-points (63 atoms): 2,604 s on 16 vCPUs (Intel Xeon).", "r²SCAN+rVV10 energy and dipole of the stack in VASP, on 3×3 k-points (63 atoms): 1,035 s on 16 vCPUs (AMD EPYC).", "r²SCAN+rVV10 energy and dipole of the stack's lower sheet in VASP, on 3×3 k-points (42 atoms): 879 s on 16 vCPUs (AMD EPYC).", "r²SCAN+rVV10 energy and dipole of the stack's upper sheet in VASP, on 3×3 k-points (21 atoms): 551 s on 16 vCPUs (Intel Xeon)."]}